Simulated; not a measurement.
{"formula": "CrTaO4", "space_group": "P2_1/c", "property": "band gap and magnetic moments under pressure", "method": {"name": "r²SCAN+U (U = 1 eV on Cr), from cells of slightly less and more volume with the shape and atoms relaxed, at 0 K", "program": "dft", "known_error": "In our tests of r²SCAN on nine mostly stiff crystals without moments, the gap's dE/d ln V was on average 1.0 eV from the measured one and its dE/dP 7 meV per GPa, though a soft crystal's error per GPa can be many times that, and those tests say nothing of a magnet's slopes."}, "notes": ["The slopes leave out spin–orbit coupling, which can change them.", "The remaining notes are on the crystal's structure and ground state.", "In our tests on oxides, the gap in r²SCAN with a U missed measured ones by 0.5 eV on average, and was about as often too wide as too narrow.", "r²SCAN+U can choose the wrong magnetic order, or give one to a crystal that really has none."], "caution": "The crystal's structure or ground state is in some doubt; see the notes after the results.", "values": {"gap_slope_with_pressure_meV_per_GPa": -16.5, "gap_slope_with_log_volume_eV": 3.81, "least_direct_gap_slope_with_log_volume_eV": 3.78, "log_moment_slope_with_log_volume": 0.24, "hydrostatic_bulk_modulus_GPa": 230}, "measured": ["Measured on TaCrO4 (alloy, P42/mnm): bulk modulus 181 GPa."], "structure": {"cell": {"a": 5.535, "b": 4.677, "c": 5.561, "beta": 114.28}, "sites": [["Cr", "2a", 0, 0, 0], ["Ta", "2d", 0.5, 0, 0.5], ["O", "4e", 0.1574, 0.1951, 0.3551], ["O", "4e", 0.3509, 0.6952, 0.6539]], "relaxed_in": "r²SCAN+U (U = 1 eV on Cr)", "starting_structure": "a calculated one from the Alexandria database"}, "ground_state": {"method": "r²SCAN+U", "program": "dft", "energy_above_hull_meV_per_atom": 13, "band_gap_eV": 2.18, "band_gap_with_spin_orbit_eV": 2.16, "magnetic_order": "antiferromagnetic"}, "notes_on_the_results": {"notes": ["With 2% less and more volume (steps of 0.02 in ln V), and the shape and atoms relaxed, in the same magnetic order, the pressure changes by +4.82 and −4.39 GPa, which is a bulk modulus of 230 GPa. Each 1% of volume changes a by 0.36%, b by 0.35% and c by 0.35%, and the angles too.", "The r²SCAN+U gap changes by −77 meV when squeezed and by +76 meV when stretched, so dE/d ln V is 3.81 eV and dE/dP is −16.5 meV per GPa.", "The least direct gap changes by −76 meV when squeezed and by +75 meV when stretched, so its dE/d ln V is 3.78 eV and its dE/dP is −16.4 meV per GPa.", "The integral of the spin density's size, which is 0.52 μB per atom, changes by −0.46% when squeezed and by +0.48% when stretched, so d ln m/d ln V is 0.24.", "The remaining notes are on the crystal's structure and ground state.", "The crystal lies 13 meV per atom above another structure of this formula, one from the Materials Project in space group I4_1md."]}, "run_times": {"this_property": ["r²SCAN+U relaxation in a fixed cell, 7 runs (24 atoms, 150 k-points, spin-polarised): from 24 s (2 steps) to 70 s (4 steps) on 16 vCPUs, summing to 4.7 min.", "r²SCAN+U single point with band energies, 3 runs (24 atoms, 150 k-points, spin-polarised): from 25 s (bands at 46 k-points) to 29 s (bands at 61 k-points) on 16 vCPUs (AMD EPYC), summing to 79 s.", "Together these used 96 vCPU-minutes."]}}